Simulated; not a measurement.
{"formula": "Cu2ScTe3", "space_group": "P2_1/m", "property": "plasma frequency and Fermi velocity", "method": {"name": "r²SCAN+rVV10", "program": "The DFT code and BoltzTraP2 26.3.1", "known_error": "In our tests on 28 metals, its plasma frequencies missed the measured ones by 13% in the median and were mostly too high, most of all in the magnets Fe and FeSn, at 1.7 and 2.6 times the measured."}, "notes": ["BoltzTraP2 interpolated the bands from 497 irreducible k-points. The sums over the Fermi surface are at 300 K, without spin–orbit coupling. The plasma frequency is Drude's, unscreened. All electrons are taken to have one mean free path λ, which isn't calculated. Correlations that make electrons heavier are left out."], "values": {"plasma_frequency_eV": 2.46, "rms_fermi_velocity_1e5_m_per_s": 4.22, "resistivity_times_mean_free_path_1e-16_ohm_m2": 35.9, "lowest_plasma_frequency_eV": 1.37, "highest_plasma_frequency_eV": 3.47, "resistivity_times_mean_free_path_along_best_axis_1e-16_ohm_m2": 18.7, "resistivity_times_mean_free_path_along_worst_axis_1e-16_ohm_m2": 114}, "structure": {"cell": {"a": 7.519, "b": 3.97, "c": 10.538, "beta": 104.38}, "sites": [["Cu", "2e", 0.0463, 0.25, 0.4221], ["Cu", "2e", 0.5829, 0.25, 0.0821], ["Sc", "2e", 0.2111, 0.25, 0.702], ["Te", "2e", 0.5846, 0.25, 0.8366], ["Te", "2e", 0.7336, 0.25, 0.5011], ["Te", "2e", 0.945, 0.25, 0.1656]], "relaxed_in": "r²SCAN+rVV10", "starting_structure": "a calculated one from the Alexandria database"}, "ground_state": {"method": "r²SCAN+rVV10", "program": "dft", "energy_above_hull_meV_per_atom": 32, "magnetic_order": "none"}, "notes_on_the_results": {"notes": ["The plasma frequency is 3.47 eV along b, 2.05 at 17° from [101] and 1.37 at 3° from [10−1], with a root mean square of 2.46. On their own k-mesh, these sums have 0.33 states per eV and atom at the Fermi level.", "The resistivity times λ is 18.7 × 10⁻¹⁶ Ω m² along b, 46.8 at 14° from [101] and 114 at 6° from [10−1], with a harmonic mean of 35.9.", "The remaining notes are on the crystal's structure and ground state.", "Another structure of this formula, one from Alexandria in space group C2/m, lies 23 meV per atom below the crystal."]}, "run_times": {"this_property": ["r²SCAN+rVV10 single point with band energies, 5 runs (12 atoms, 144 k-points): from 12 s (bands at 198 k-points) to 81 s (bands at 320 k-points) on 16 vCPUs, summing to 2.8 min.", "BoltzTraP2, band interpolation and Boltzmann transport, 3 runs (12 atoms, 7 bands): from 3 s (77 irreducible k-points) to 4 s (198 irreducible k-points) on 4 vCPUs (AMD EPYC), summing to 10 s.", "Together these used 46 vCPU-minutes."]}}